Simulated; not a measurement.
{"formula": "Ti3SiN2", "space_group": "P6_3/mmc", "property": "orbital make-up of the electronic states", "method": {"name": "r²SCAN, with Löwdin's projections of the states", "program": "our DFT code", "known_error": "In our tests on 61 crystals, our DFT code and VASP agreed within 0.05 eV on a centre and 1 point on a share nine times in ten, but another choice of orbitals often changes a share by 10 to 60% of itself, and typically moves a centre by 0.1 eV, or by 0.3 for an early metal's d and 0.7 for a metal's p."}, "notes": ["Our DFT code projects the states on free atoms' orbitals, made orthogonal by Löwdin's method, and our own script averages over energy, so counts and shares are approximate.", "A shell's centre is the mean energy of the middle 80% of its filled states, over all its element's atoms, and its marks are the means around their 10% and 90% points. Its count includes its share of the bonds, so a formally empty shell has one too.", "What a shell has below the lowest energy that is counted, as in the 2s bands of N, O and F, is left out, so its count can be short.", "Energies are from the Fermi level, and states are counted down to −12 eV. A shell may have gaps between its marks, so its centre is a mean and needn't be a level. Weight in a distant band can pull a mark far out, and the centre too.", "Densities of states are of both spins, and are converged to about 5%, except beside narrow peaks and in dips. Those at the Fermi level are averaged over about 0.1 eV, so beside a steep edge they take in its tail.", "The rest of the states lies in shells that aren't named, such as most elements' outer s, or in no orbital, as between the atoms. Most metals' empty p shells aren't projected on, so their neighbours' counts and shares take in part of that weight."], "values": {"filled_shells": {"Ti 3d": {"electrons_per_atom": 2.7, "centre_eV": -3.33, "lower_mark_eV": -6.7, "upper_mark_eV": -0.5}, "Si 3p": {"electrons_per_atom": 2.9, "centre_eV": -3.93, "lower_mark_eV": -8.2, "upper_mark_eV": -2.0}, "N 2p": {"electrons_per_atom": 4.2, "centre_eV": -5.65, "lower_mark_eV": -7.1, "upper_mark_eV": -4.2}}, "states_at_the_fermi_level_per_eV_per_atom": 0.39, "mean_states_per_eV_per_atom_in_ranges_from_the_fermi_level": {"−1.5 to 0 eV": 0.33, "−0.3 to 0 eV": 0.31, "0 to 0.3 eV": 0.36, "0 to 1.5 eV": 0.71}, "shares_at_the_fermi_level_percent": {"Ti 3d": 80, "Si 3p": 8, "N 2p": 7, "the rest": 4}, "states_at_the_fermi_level_per_eV_per_atom_of_its_element": {"Ti 3d": 0.62, "Si 3p": 0.19, "N 2p": 0.087}}, "structure": {"cell": {"a": 2.97, "c": 17.755}, "sites": [["Ti", "2a", 0, 0, 0], ["Ti", "4f", "1/3", "2/3", 0.1366], ["Si", "2b", 0, 0, 0.25], ["N", "4f", "1/3", "2/3", 0.569]], "relaxed_in": "r²SCAN", "starting_structure": "a calculated one from the Open Quantum Materials Database"}, "ground_state": {"method": "r²SCAN", "program": "our DFT code", "energy_above_hull_meV_per_atom": 42, "magnetic_order": "none"}, "notes_on_the_results": {"notes": ["Within 1.5 eV of the Fermi level the density of states, per eV and atom and averaged over about 0.1 eV, is highest (1.09) at +1.00 eV. Within 1.5 eV of the Fermi level it is lowest (0.19) at the lower end of that range."]}, "run_times": {"this_property": ["Our DFT code, r²SCAN single point with density of states (12 atoms, 588 k-points, 2,500-point k-mesh for the density of states): 10 s on 16 vCPUs (AMD EPYC)."]}}